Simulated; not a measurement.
{"formula": "Sr2NiZrO6", "space_group": "Fm-3m", "property": "orbital make-up of the electronic states", "method": {"name": "r²SCAN+U (U = 2.4 eV on Ni), with Löwdin's projections of the states", "program": "our DFT code", "known_error": "In our tests on eleven compounds of Cr to Ni, VASP's U, which acts on other orbitals than our DFT code's, gave the d states 1 to 9 points more of the valence edge, in one made the lowest empty state another band's, and moved the d states' centre up by up to 0.4 eV and the anion's p down by up to 0.6 in the five where those were compared, while another choice of orbitals often changes a share by 10 to 60% of itself."}, "notes": ["Our DFT code projects the states on free atoms' orbitals, made orthogonal by Löwdin's method, and our own script averages over energy, so counts and shares are approximate.", "A shell's centre is the mean energy of the middle 80% of its filled states, over all its element's atoms, and its marks are the means around their 10% and 90% points. Its count includes its share of the bonds, so a formally empty shell has one too.", "What a shell has below the lowest energy that is counted, as in the 2s bands of N, O and F, is left out, so its count can be short.", "Energies are from the valence-band top, and states are counted down to −12 eV. A shell may have gaps between its marks, so its centre is a mean and needn't be a level. Weight in a distant band can pull a mark far out, and the centre too.", "The U lowers the filled states of the shell that it acts on and raises the empty ones, so these figures depend on its size.", "The shares of the highest filled and the lowest empty state are means over any states that are degenerate with them. Those within 0.3 eV can differ, since a flatter band nearby can outweigh that state.", "The rest of the states lies in shells that aren't named, such as most elements' outer s, or in no orbital, as between the atoms. Most metals' empty p shells aren't projected on, so their neighbours' counts and shares take in part of that weight.", "The empty d shell of Sr is projected on for the shares, and not for the counts.", "The d shell of Sr is wide enough to take in part of the neighbours' states, so its weight in the filled states can be too high.", "The remaining notes are on the crystal's structure and ground state.", "In a compound of low-spin Fe, Co or Ni without moments, the gap in r²SCAN+U can be too wide as well as too narrow."], "structure": {"cell": {"a": 7.844}, "sites": [["Sr", "8c", 0.25, 0.25, 0.25], ["Ni", "4a", 0, 0, 0], ["Zr", "4b", 0.5, 0.5, 0.5], ["O", "24e", 0.2379, 0, 0]], "relaxed_in": "r²SCAN+U (U = 2.4 eV on Ni)", "starting_structure": "a calculated one from the Alexandria database"}, "values": {"filled_shells": {"Ni 3d": {"electrons_per_atom": 7.9, "centre_eV": -4.14, "lower_mark_eV": -5.1, "upper_mark_eV": -1.3}, "Zr 4d": {"electrons_per_atom": 1.9, "centre_eV": -3.27, "lower_mark_eV": -5.2, "upper_mark_eV": -1.9}, "O 2p": {"electrons_per_atom": 5.0, "centre_eV": -2.23, "lower_mark_eV": -4.9, "upper_mark_eV": -0.6}}, "shares_within_0.3_eV_of_the_valence_band_top_percent": {"O 2p": 98, "Sr 4d": 1, "the rest": 1}, "shares_within_0.3_eV_of_the_conduction_band_bottom_percent": {"Ni 3d": 52, "O 2p": 30, "Zr 4d": 10, "the rest": 8}, "shares_of_the_highest_filled_state_percent": {"O 2p": 99, "the rest": 1}, "shares_of_the_lowest_empty_state_percent": {"Ni 3d": 55, "O 2p": 24, "Zr 4d": 12, "the rest": 9}}, "ground_state": {"method": "r²SCAN+U", "program": "our DFT code", "energy_above_hull_meV_per_atom": 53, "magnetic_order": "none"}, "run_times": {"this_property": ["Our DFT code, r²SCAN+U single point with density of states, 2 runs (10 atoms, 6×6×6 k-mesh, 12×12×12 k-mesh for the density of states): 18 to 24 s each on 4 vCPUs.", "Of these, the runs added for the analysis of the shells (methods run: r²SCAN+U) used 72 vCPU-seconds.", "Of these, the runs added for the analysis of the band edges (methods run: r²SCAN+U) used 96 vCPU-seconds.", "A calculation may also rest on runs that weren't added for it."]}}